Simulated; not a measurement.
{"formula": "Ba4ZnTiTa2O12", "space_group": "I4_1/amd", "property": "lattice thermal conductivity", "of": {"temperature_K": 300}, "method": {"name": "harmonic phonons by finite displacements in r²SCAN", "program": "Our DFT code for the forces and phonopy 4.13 for the interpolation, with our own scripts for the force constants and sums", "known_error": "In our tests of r²SCAN, 11 of 136 crystals with a measured structure had an imaginary mode, and in 7 crystals whose lowest mode was at 20i to 73i cm⁻¹, VASP's lay within 9 cm⁻¹ of it."}, "notes": ["The values leave out spin–orbit coupling.", "The remaining notes are on the crystal's structure and ground state.", "The gap in r²SCAN is typically 20 to 30% too narrow, by our tests."], "caution": "Some of these results are doubtful; see the notes after them.", "values": {"conductivity_W_per_m_K": null}, "structure": {"origin_choice": 2, "cell": {"a": 8.112, "c": 16.376}, "sites": [["Ba", "16f", 0.2432, 0, 0], ["Zn", "4a", 0, 0.75, 0.125], ["Ti", "4b", 0, 0.25, 0.375], ["Ta", "8e", 0, 0.25, 0.1264], ["O", "8e", 0, 0.25, 0.0091], ["O", "8e", 0, 0.25, 0.2548], ["O", "16h", 0, 0.0021, 0.3783], ["O", "16h", 0, 0.0091, 0.1298]], "relaxed_in": "r²SCAN", "starting_structure": "a calculated one from the Alexandria database"}, "ground_state": {"method": "r²SCAN", "program": "our DFT code", "energy_above_hull_meV_per_atom": 8, "magnetic_order": "none"}, "notes_on_the_results": {"notes": ["No conductivity was calculated, since the Boltzmann equation needs every phonon to be real.", "There are imaginary modes at 3 of the 4 wavevectors that were calculated. The lowest calculated mode is 109i cm⁻¹ at Γ. It has 41% of its kinetic energy on O, 31% on Ta and 26% on Ti, and moves the atoms mostly perpendicular to c. Ti moves furthest. So the crystal would distort at 0 K, unless zero-point motion prevents it. Heat can make such a structure stable, which harmonic phonons can't show.", "The remaining notes are on the crystal's structure and ground state.", "Learned potentials relaxed some other structures of this formula and put them higher, and DFT didn't calculate them, so one may still be lower."]}, "run_times": {"this_property": ["Our DFT code, r²SCAN single point, 85 runs: from 15 s (40 atoms, 4×4×4 k-mesh) to 1.7 min (80 atoms, 32 k-points) on 16 vCPUs, summing to 88 min.", "Our DFT code, r²SCAN DFPT permittivity and Born charges with their ground state (40 atoms, 32 k-points, further k-points of its own for the field's response): 34 s on 16 vCPUs (Intel Xeon).", "phonopy, phonon spectrum and thermal properties from given force constants (40 atoms): 13 s on 4 vCPUs (AMD EPYC).", "phonopy, phonon density of states from given force constants (40 atoms): 5 s on 4 vCPUs (AMD EPYC).", "Together these used 24 vCPU-hours."]}}